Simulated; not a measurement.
{"formula": "ZnP2", "space_group": "Pna2_1", "property": "spin–orbit splittings at the band edges", "method": {"name": "r²SCAN with spin–orbit coupling", "program": "dft", "known_error": "In our tests on 11 semiconductors with no atom heavier than tellurium, r²SCAN's split-off energies were typically 5% under the measured ones (in Carrier and Wei, arXiv:cond-mat/0403409), while its gaps are usually too narrow, and its spin splittings have had only one test against measurement (Sakano et al., arXiv:1205.3005)."}, "notes": ["The bands, and so the gap, were made self-consistent with spin–orbit coupling, with no atom moved.", "Coordinates of k are in the reciprocal axes of the conventional cell.", "The remaining notes are on the crystal's structure and ground state.", "The gap in r²SCAN is typically 20 to 30% too narrow, by our tests."], "values": {"r²SCAN_gap_without_the_coupling_eV": 1.66, "r²SCAN_gap_with_the_coupling_eV": 1.65, "valence_top_at": "near k = (0.5, 0.5, 0.48)", "conduction_bottom_at": "near k = (0.5, 0.11, 0.07)", "valence_spin_splitting_meV": 0, "conduction_spin_splitting_meV": 7}, "measured": ["Measured on ZnP2 (black modification (type 2)): band gap 1.6 eV (single crystal, 2 K, from C exciton series, E parallel to c).", "Measured on ZnP2 (P41212): band gap 2.14 eV (300 K, indirect absorption edge).", "Measured on ZnP2 (P41212): band gap 2.18 eV (single crystal, 293 K)."], "structure": {"cell": {"a": 9.228, "b": 5.107, "c": 5.005}, "sites": [["Zn", "4a", 0.1482, 0.0968, 0], ["P", "4a", 0.0035, 0.7416, 0.156], ["P", "4a", 0.1319, 0.4305, 0.3354]], "relaxed_in": "r²SCAN", "starting_structure": "a calculated one from the Alexandria database"}, "ground_state": {"method": "r²SCAN", "program": "dft", "energy_above_hull_meV_per_atom": 0, "magnetic_order": "none"}, "notes_on_the_results": {"notes": ["Without the coupling, neither edge is a threefold level that lies clear of the other bands, so no split-off energy is given.", "Spins at the valence edge: the band's two branches lie within 1 meV of each other. The edge lies 0.026 Å⁻¹ from the zone-boundary point k = (0.5, 0.5, 0.5), where time reversal makes them meet, and 4.7 meV higher than the band there. That is more than the splitting, so the edge has been moved by something else, and no Rashba coefficient describes it.", "Spins at the conduction edge: the band's two branches lie 6.7 meV apart. The edge lies 0.164 Å⁻¹ from the zone-boundary point k = (0.5, 0, 0), where time reversal makes them meet, and 93 meV lower than the band there. That is more than the splitting, so the edge has been moved by something else, and no Rashba coefficient describes it. Close to that point the band's branches part by 2αk, with α of 0.17 eV Å along [1 0 0] and next to nothing across it, which doesn't count as the edge's."]}, "run_times": {"this_property": ["r²SCAN+SOC single point with band energies (12 atoms, 48 k-points, with a search for the band edges): 3.1 min on 16 vCPUs (AMD EPYC)."]}}